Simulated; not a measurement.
{"formula": "KYCdSe3", "space_group": "Cmcm", "property": "relaxed structure and formation energy", "method": {"name": "r²SCAN+rVV10", "program": "dft"}, "notes": ["A learned potential took the relaxation's first steps, and DFT finished it. No distortion of lower symmetry was looked for, except any that an order of spins or orbitals brings, so the crystal may be unstable against one.", "The hull is built from a list of measured and predicted phases of these elements, in the same method. Most of those were relaxed by a learned potential and then loosely by DFT, which in a few left the potential's cell as it was.", "In our tests the cohesive energies of 22 transition metals missed by 0.4 eV per atom on average, and a compound carries its elements' errors in proportion.", "A label such as Se1 counts that element's sites, in the structure's order.", "The formation energy is relative to bcc K, hcp Y (ferromagnetic in r²SCAN+rVV10, unlike the real metal; the moments lower that metal by about 40 meV per Y atom), hcp Cd and trigonal Se.", "Our list of phases has no other structure of this formula, so none was compared.", "The gap in r²SCAN+rVV10 is typically 20 to 30% too narrow, by our tests."], "values": {"formation_energy_eV_per_atom": -1.564, "energy_above_hull_meV_per_atom": 51, "cohesive_energy_eV_per_atom": 4.01, "band_gap_eV": 2.55, "gap_is_direct": true, "least_direct_gap_eV": 2.55, "density_g_per_cm3": 4.68, "volume_Å3_per_atom": 28.21, "magnetic_order": "none", "dimensions_of_bonding": 3, "is_polar": false, "nearest_neighbours_Å": {"Cd–Se": 2.59, "Y–Se": 2.89, "K–Se": 3.3}, "neighbours": {"K": "8 Se (2 at 3.30, 4 at 3.53 and 2 at 3.72 Å)", "Y": "6 Se (4 at 2.89 and 2 at 2.96 Å) [YSe₆ octahedron, angles 87 to 93°]", "Cd": "4 Se (2 at 2.59 and 2 at 2.66 Å) [CdSe₄ tetrahedron, angles 105 to 118°]", "Se1": "2 Cd at 2.66 Å (105° apart), 2 Y at 2.96 Å and 2 K at 3.30 Å", "Se2": "1 Cd at 2.59 Å, 2 Y at 2.89 Å and 3 K (2 at 3.53 and 1 at 3.72 Å)"}, "shortest_distances_of_other_pairs_Å": {"Y–Cd": 3.52, "K–Cd": 3.75}, "lowest_mixture_of_other_formulas": [{"formula": "KYSe2", "space_group": "R-3m", "share_of_atoms": 0.667, "formation_energy_eV_per_atom": -2.06, "structure_is_by_analogy": true}, {"formula": "CdSe", "space_group": "P6_3mc", "share_of_atoms": 0.333, "formation_energy_eV_per_atom": -0.726, "structure_is_from": "the Materials Project"}], "energy_above_that_mixture_meV_per_atom": 51}, "structure": {"cell": {"a": 4.215, "b": 14.544, "c": 11.045}, "sites": [["K", "4c", 0, 0.2526, 0.25], ["Y", "4a", 0, 0, 0], ["Cd", "4c", 0, 0.5391, 0.25], ["Se", "4c", 0, 0.9275, 0.25], ["Se", "8f", 0, 0.369, 0.5496]], "relaxed_in": "r²SCAN+rVV10", "before_relaxation": {"source": "a calculated one from the Alexandria database", "space_group": "Cmcm", "cell": {"a": 4.254, "b": 15.112, "c": 11.178}, "sites": [["K", "4c", 0, 0.2517, 0.25], ["Y", "4a", 0, 0, 0], ["Cd", "4c", 0, 0.5371, 0.25], ["Se", "4c", 0, 0.9279, 0.25], ["Se", "8f", 0, 0.3733, 0.5497]]}}, "notes_on_the_results": {"notes": ["Through its 6 Se, Y shares edges with 2 Y and 4 Cd, and corners with 2 Y (Y–Se–Y 138°). Through its 4 Se, Cd shares edges with 4 Y, and corners with 2 Cd (Cd–Se–Cd 105°). That count leaves out K.", "No moments survive from a start with parallel spins.", "The band gap is direct, at Γ."], "on_the_method": {"known_error": "On compounds with a large volume per atom in our tests, it missed measured formation enthalpies by 0.06 eV per atom and volumes by 1.7% on average. Its competing phases and elements may have used any of our builds. Put on one zero, their energies agreed within 0.13 meV per atom in nine of ten, but about one magnetic run in fifty ended in another state."}}, "run_times": {"relaxation_and_ground_state": ["The learned potential PET-MAD, first guess at the structure, which DFT may not use (12 atoms): 9 s on 4 vCPUs (Intel Xeon).", "r²SCAN+rVV10 single point, 2 runs (12 atoms): 22 s (24 k-points, spin-polarised) and 29 s (108 k-points) on 4 vCPUs (Intel Xeon).", "r²SCAN+rVV10 relaxation (12 atoms, 24 k-points, 7 steps): 37 s on 4 vCPUs (Intel Xeon).", "r²SCAN+rVV10 single point with band energies (12 atoms, 24 k-points, bands at 52 k-points): 6 s on 16 vCPUs (Intel Xeon).", "r²SCAN+rVV10 single point with band energies (12 atoms, 24 k-points, bands at 4 k-points): 12 s on 4 vCPUs (Intel Xeon).", "Together these used 8.9 vCPU-minutes."]}}